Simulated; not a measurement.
{"formula": "HoYNBr3", "space_group": "C2/m", "property": "refractive index and optical absorption", "method": {"name": "r²SCAN+rVV10 by independent particles, moved to HSE06's gap, without excitons, local fields, phonons or spin–orbit coupling", "program": "our DFT code", "known_error": "We have no test with 4f electrons held in the core, and in our tests on 54 other crystals with direct gaps over 1.2 eV, it missed the refractive index measured below the gap by 3% on average."}, "notes": ["Local fields would lower the index and the absorption most for light polarised perpendicular to its layers. In our tests on four layered semiconductors, that index less the one within the layers was 0.2 to 0.6 too high, so a large birefringence may be half the real one, and a small one many times too small or of the wrong sign. The 4f electrons of Ho are held in the core, so every transition from or to them is missing, and the real crystal can absorb light below these onsets.", "The onsets share the error of HSE06's gap. In our tests on six semiconductors with 4f electrons in the core, HSE06's gap was narrower than the measured one, mostly an edge of absorption, by 0.35 eV on average and by up to 0.6.", "Coordinates of k are in the reciprocal axes of the conventional cell.", "The remaining notes are on the crystal's structure and ground state.", "Ho is calculated as trivalent, with its 4f electrons held in the core, so their moment and levels are left out. Its PAW file is pslibrary's, regenerated with an added f projector that was set by agreement with VASP.", "The gap in r²SCAN+rVV10 is usually too narrow, but the 4f levels that are left out, above all Pr's and Tb's, can really lie inside a wide gap, and make the real one narrower still."], "structure": {"cell": {"a": 16.848, "b": 3.838, "c": 10.984, "beta": 121.42}, "sites": [["Ho", "4i", 0.0803, 0, 0.4561], ["Y", "4i", 0.3663, 0, 0.214], ["N", "4i", 0.0734, 0, 0.6532], ["Br", "4i", 0.1626, 0, 0.0151], ["Br", "4i", 0.2764, 0, 0.3841], ["Br", "4i", 0.4509, 0, 0.7584]], "relaxed_in": "r²SCAN+rVV10", "starting_structure": "a calculated one from the Open Quantum Materials Database"}, "values": {"refractive_index_at_long_wavelengths": 2.07, "electronic_permittivity": 4.27, "refractive_index_at_589_nm": 2.13, "refractive_index_at_589_nm_by_polarisation": {"at 21° from a": 2.1, "along b": 2.13, "at 53° from c": 2.17}, "birefringence_at_long_wavelengths": 0.062, "birefringence_at_589_nm": 0.072, "abbe_number": 23, "onset_of_direct_absorption_at_1_per_μm_eV": 3.36, "onset_above_band_gap_eV": 0.52, "onset_of_direct_absorption_at_10_per_μm_eV": 4.87, "direct_absorption_at_589_nm_per_μm": 0, "efficiency_of_an_ideal_solar_cell_0.5_μm_thick_by_direct_absorption_percent": 1.3}, "ground_state": {"method": "r²SCAN+rVV10", "program": "our DFT code", "energy_above_hull_meV_per_atom": 3, "magnetic_order_without_4f_moments": "none"}, "notes_on_the_results": {"notes": ["Every transition is moved up by 0.71 eV, which makes the least direct gap 3.27 eV, as in HSE06. The band gap in HSE06 is 2.84 eV, and without phonons nothing is absorbed between the two.", "The transition across r²SCAN+rVV10's least direct gap, at a point near k = (0.81, 0, −0.13), is weak: its Kane energy 2|p|²/m is 0.03 eV, as a mean over polarisations. The first transition at that point whose mean Kane energy is 1 eV or more lies 2.52 eV higher.", "Some polarisation reaches 1 per μm at 3.29 eV, and at 3.87 eV all of them do, a spread of 0.58 eV. The first polarisation lies at 16° from a and the last at 7° from a, 23° apart. In between, the strongest absorption falls back to 1.2 per μm, at 3.65 eV.", "Up to 10 eV, the mean ε₂, smoothed by 0.1 eV, has peaks of 4.9 at 6.2 eV and 6.6 at 8.6 eV.", "Sunlight (AM1.5G) offers 2.8 mA/cm² above the band gap of 2.84 eV, of which a film 500 nm thick on a mirror, with no reflection at its front, absorbs 0.6 by direct transitions. With only the radiative loss of a perfect absorber with that gap, a film's efficiency would be 1.3%. With so indirect a gap a real film also absorbs with a phonon's help, as silicon does, and could be far more efficient."]}, "run_times": {"this_property": ["Our DFT code, HSE06 single point with band energies (12 atoms, 36 k-points, bands at 5 k-points): 3.2 min on 16 vCPUs (Intel Xeon).", "Our DFT code, r²SCAN+rVV10 single point with independent-particle optics (12 atoms, 60 k-points, 15-point k-mesh for the optics, 124 bands, k·p interpolation between the k-points): 1.7 min on 4 vCPUs (Intel Xeon).", "Our DFT code, r²SCAN+rVV10 single point with independent-particle optics (12 atoms, 60 k-points, 1 k-point for the optics, 45 empty bands): 99 s on 4 vCPUs (Intel Xeon).", "Together these used 64 vCPU-minutes."]}}